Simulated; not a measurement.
{"formula": "Ni2ZnB", "space_group": "C2/m", "property": "orbital make-up of the electronic states", "method": {"name": "r²SCAN, with Löwdin's projections of the states", "program": "our DFT code", "known_error": "In our tests on 61 crystals, our DFT code and VASP agreed within 0.05 eV on a centre and 1 point on a share nine times in ten, but another choice of orbitals often changes a share by 10 to 60% of itself, and typically moves a centre by 0.1 eV, or by 0.3 for an early metal's d and 0.7 for a metal's p."}, "notes": ["Our DFT code projects the states on free atoms' orbitals, made orthogonal by Löwdin's method, and our own script averages over energy, so counts and shares are approximate.", "A shell's centre is the mean energy of the middle 80% of its filled states, over all its element's atoms, and its marks are the means around their 10% and 90% points. Its count includes its share of the bonds, so a formally empty shell has one too.", "In our tests against measurement (in arXiv:1505.05245 and arXiv:2007.11150), r²SCAN put the d states of Zn and Cd 1.6 to 3.2 eV too high.", "Energies are from the Fermi level, and states are counted down to −12 eV, or −17 for Zn 3d and B 2p. A shell may have gaps between its marks, so its centre is a mean and needn't be a level. Weight in a distant band can pull a mark far out, and the centre too.", "Densities of states are of both spins, and are converged to about 5%, except beside narrow peaks and in dips. Those at the Fermi level are averaged over about 0.1 eV, so beside a steep edge they take in its tail.", "The rest of the states lies in shells that aren't named, such as most elements' outer s, or in no orbital, as between the atoms. Most metals' empty p shells aren't projected on, so their neighbours' counts and shares take in part of that weight."], "structure": {"cell": {"a": 9.445, "b": 2.818, "c": 5.938, "beta": 92.86}, "sites": [["Ni", "4i", 0.0396, 0, 0.3021], ["Ni", "4i", 0.2293, 0, 0.6639], ["Zn", "4i", 0.3693, 0, 0.0328], ["B", "4i", 0.4055, 0, 0.4488]], "relaxed_in": "r²SCAN", "starting_structure": "a calculated one from the Open Quantum Materials Database"}, "values": {"filled_shells": {"Ni 3d": {"electrons_per_atom": 8.9, "centre_eV": -2.41, "lower_mark_eV": -4.7, "upper_mark_eV": -1.0}, "Zn 3d": {"electrons_per_atom": 10.0, "centre_eV": -7.62, "lower_mark_eV": -8.2, "upper_mark_eV": -6.9}, "B 2p": {"electrons_per_atom": 2.8, "centre_eV": -5.42, "lower_mark_eV": -9.1, "upper_mark_eV": -1.9}}, "states_at_the_fermi_level_per_eV_per_atom": 0.34, "mean_states_per_eV_per_atom_in_ranges_from_the_fermi_level": {"−1.5 to 0 eV": 0.9, "−0.3 to 0 eV": 0.36, "0 to 0.3 eV": 0.36, "0 to 1.5 eV": 0.26}, "shares_at_the_fermi_level_percent": {"Ni 3d": 59, "B 2p": 15, "Zn 3d": 1, "the rest": 26}, "states_at_the_fermi_level_per_eV_per_atom_of_its_element": {"Ni 3d": 0.4, "Zn 3d": 0.009, "B 2p": 0.2}}, "ground_state": {"method": "r²SCAN", "program": "our DFT code", "energy_above_hull_meV_per_atom": 1, "magnetic_order": "none"}, "notes_on_the_results": {"notes": ["Within 1.5 eV of the Fermi level the density of states, per eV and atom and averaged over about 0.1 eV, is highest (1.79) at −1.40 eV. It stays above half of that from −2.88 to −0.93 eV, which reaches beyond those 1.5 eV. Within 1.5 eV of the Fermi level it is lowest (0.18) at +1.45 eV."]}, "run_times": {"this_property": ["Our DFT code, r²SCAN single point with density of states (8 atoms, 1,014 k-points, 6,336-point k-mesh for the density of states): 41 s on 16 vCPUs (AMD EPYC)."]}}